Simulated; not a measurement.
{"formula": "Rb3LiTh2S6", "space_group": "C2/m", "property": "band gap", "method": {"name": "HSE06, without phonons or spin–orbit coupling, but for the values that name the coupling", "program": "dft", "known_error": "In our tests on 150 semiconductors to which it gave 1 to 4 eV, HSE06 missed the measured gap by 0.3 eV on average, and was up to about 1 eV too narrow in ionic ones."}, "notes": ["HSE06's band edges were sought on its k-mesh, at points where the ground state's bands lie at or near their edges, and where its own levels pointed to a narrower gap. So a place that symmetry doesn't fix is usually taken from those bands, and is only rough.", "The change that spin–orbit coupling makes to the gap is from HSE06 made self-consistent with it.", "Coordinates of k are in the reciprocal axes of the conventional cell."], "structure": {"cell": {"a": 7.209, "b": 12.507, "c": 7.954, "beta": 107.31}, "sites": [["Rb", "2a", 0, 0, 0], ["Rb", "4g", 0, 0.342, 0], ["Li", "2d", 0, 0.5, 0.5], ["Th", "4h", 0, 0.1672, 0.5], ["S", "4i", 0.2208, 0, 0.6936], ["S", "8j", 0.24, 0.326, 0.6999]], "relaxed_in": "r²SCAN+rVV10", "starting_structure": "a calculated one from the Alexandria database"}, "values": {"band_gap_eV": 3.79, "gap_type": "indirect", "valence_top_at": "near k = (0.37, 0.39, −0.18)", "conduction_bottom_at": "zone-boundary point k = (0.5, 0.5, −0.5)", "least_direct_gap_eV": 3.82, "least_direct_gap_at": "zone-boundary point k = (0, 1, 0)", "band_gap_with_spin_orbit_eV": 3.76, "gap_type_with_spin_orbit": "indirect, but nearly direct", "least_direct_gap_with_spin_orbit_eV": 3.78}, "ground_state": {"method": "r²SCAN+rVV10", "program": "dft", "energy_above_hull_meV_per_atom": 21, "band_gap_eV": 3.22, "band_gap_with_spin_orbit_eV": 3.19, "magnetic_order": "none"}, "notes_on_the_results": {"notes": ["At their nearest, the two edges' k-points lie 0.26 Å⁻¹ apart."]}, "run_times": {"this_property": ["HSE06 single point with band energies, 2 runs (12 atoms, 18 k-points): 12 s (bands at 4 k-points) and 34 s (bands at 7 k-points) on 16 vCPUs (Intel Xeon).", "HSE06+SOC single point with band energies (12 atoms, 18 k-points, bands at 4 k-points): 2.9 min on 16 vCPUs (Intel Xeon).", "Together these used 58 vCPU-minutes."]}}